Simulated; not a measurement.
{"formula": "MgO2", "space_group": "Pa-3", "property": "phonon spectrum", "method": {"name": "harmonic phonons by finite displacements in r²SCAN", "program": "The DFT code for the forces and phonopy 4.13 for the interpolation, with our own scripts for the force constants and sums", "known_error": "In our tests of r²SCAN on insulators without moments, the highest optical frequency at Γ, without any longitudinal shift, was typically 1.3% from the measured one (91 crystals) and the entropy at 298 K 1.2% (62), with nine in ten within about 6 and 4%, but one soft polar mode was 30% too low."}, "notes": ["The force constants are from frozen waves at 6 distinct wavevectors, on a superlattice that is at least 16 Å across.", "The LO–TO splitting is from Born charges and ε∞ found by perturbation theory with r²SCAN.", "The sums over the modes are given whether or not the crystal survives to each temperature, and leave out anharmonicity and thermal expansion.", "An instability between the calculated wavevectors could be missed, as could a weak one to a uniform strain.", "The Debye temperature is that of a Debye spectrum with the same mean frequency, and can lie far from the usual one, which rests on the sound waves.", "The dispersion's lines are in the reciprocal axes of the conventional cell, and run from Γ up to the wave that doubles the primitive cell. A point with * is interpolated, which is least sure for the lowest branches, and can make a real mode imaginary. At ζ = 0 the longitudinal modes have their shift for that direction.", "The remaining notes are on the crystal's structure and ground state.", "The gap in r²SCAN is typically 20 to 30% too narrow, by our tests."], "structure": {"cell": {"a": 4.834}, "sites": [["Mg", "4a", 0, 0, 0], ["O", "8c", 0.4112, 0.4112, 0.4112]], "relaxed_in": "r²SCAN", "starting_structure": "a calculated one from the Materials Project"}, "values": {"has_imaginary_modes": false, "highest_frequency_cm-1": 909, "optical_frequencies_at_gamma_cm-1": [227, 227, 227, 228, 228, 241, 339, 339, 339, 371, 385, 385, 385, 415, 415, 415, 428, 428, 428, 436, 436, 443, 443, 463, 463, 463, 468, 468, 468, 903, 903, 903, 909], "frequencies_at_zone_boundary_cm-1": {"X": [163, 163, 164, 164, 276, 276, 285, 285, 300, 300, 303, 303, 324, 324, 356, 356, 406, 406, 432, 432, 436, 436, 439, 439, 455, 455, 459, 459, 486, 486, 536, 536, 903, 903, 906, 906], "R": [212, 212, 212, 212, 236, 236, 236, 236, 273, 273, 273, 273, 330, 330, 330, 330, 438, 438, 438, 438, 475, 475, 475, 475, 481, 481, 481, 481, 497, 497, 497, 497, 907, 907, 907, 907], "M": [219, 219, 219, 219, 245, 245, 245, 245, 291, 291, 291, 291, 355, 355, 355, 355, 394, 394, 394, 394, 437, 437, 437, 437, 489, 489, 489, 489, 511, 511, 511, 511, 905, 905, 905, 905]}, "dispersion_cm-1": {"(ζ, 0, 0)": {"ζ = 0": [0, 0, 0, 227, 227, 228, 228, 231, 241, 339, 339, 350, 371, 385, 385, 397, 415, 415, 415, 428, 428, 436, 436, 443, 443, 455, 463, 463, 468, 468, 468, 599, 903, 903, 903, 909], "ζ = 1/4*": [90, 90, 149, 213, 214, 248, 251, 256, 258, 329, 336, 339, 356, 360, 362, 381, 406, 412, 429, 434, 435, 435, 438, 443, 449, 453, 454, 462, 474, 484, 486, 585, 903, 903, 904, 908], "ζ = 1/2": [163, 163, 164, 164, 276, 276, 285, 285, 300, 300, 303, 303, 324, 324, 356, 356, 406, 406, 432, 432, 436, 436, 439, 439, 455, 455, 459, 459, 486, 486, 536, 536, 903, 903, 906, 906]}, "(ζ, ζ, 0)": {"ζ = 0": [0, 0, 0, 227, 227, 228, 228, 231, 241, 339, 339, 350, 371, 385, 385, 397, 415, 415, 415, 428, 428, 436, 436, 443, 443, 455, 463, 463, 468, 468, 468, 599, 903, 903, 903, 909], "ζ = 1/4": [125, 128, 205, 225, 235, 235, 239, 239, 303, 312, 327, 329, 335, 335, 366, 372, 395, 400, 416, 431, 432, 437, 443, 446, 457, 465, 470, 479, 485, 486, 489, 575, 903, 904, 904, 908], "ζ = 1/2": [219, 219, 219, 219, 245, 245, 245, 245, 291, 291, 291, 291, 355, 355, 355, 355, 394, 394, 394, 394, 437, 437, 437, 437, 489, 489, 489, 489, 511, 511, 511, 511, 905, 905, 905, 905]}, "(ζ, ζ, ζ)": {"ζ = 0": [0, 0, 0, 227, 227, 228, 228, 231, 241, 339, 339, 350, 371, 385, 385, 397, 415, 415, 415, 428, 428, 436, 436, 443, 443, 455, 463, 463, 468, 468, 468, 599, 903, 903, 903, 909], "ζ = 1/4*": [147, 147, 219, 219, 224, 252, 263, 267, 267, 309, 309, 315, 332, 353, 353, 375, 375, 398, 409, 409, 441, 449, 449, 468, 468, 476, 476, 479, 488, 488, 489, 565, 904, 905, 905, 908], "ζ = 1/2": [212, 212, 212, 212, 236, 236, 236, 236, 273, 273, 273, 273, 330, 330, 330, 330, 438, 438, 438, 438, 475, 475, 475, 475, 481, 481, 481, 481, 497, 497, 497, 497, 907, 907, 907, 907]}}, "density_of_states": {"bin_width_cm-1": 50, "percent_of_modes": [0, 0, 2, 4, 12, 9, 11, 11, 14, 21, 3, 1, 0, 0, 0, 0, 0, 0, 11]}, "mean_frequency_cm-1": 425, "mean_frequency_by_element_cm-1": {"Mg": 343, "O": 466}, "debye_temperature_of_the_mean_frequency_K": 815, "widest_gap_cm-1": 304, "branch_groups": [{"branches": 32, "range_cm-1": [0, 599], "kinetic_energy_percent": {"O": 63, "Mg": 37}}, {"branches": 4, "range_cm-1": [903, 909], "kinetic_energy_percent": {"O": 100}}], "zero_point_energy_meV_per_atom": 79.0, "vibrational_free_energy_meV_per_atom": {"50 K": 79, "100 K": 79, "200 K": 74, "298 K": 63, "600 K": -5, "1000 K": -148}, "vibrational_entropy_J_per_K_mol_atoms": {"50 K": 0.2, "100 K": 1.7, "200 K": 7.7, "298 K": 13.9, "600 K": 28.2, "1000 K": 40.2}, "isochoric_heat_capacity_J_per_K_mol_atoms": {"50 K": 0.7, "100 K": 4.5, "200 K": 13.1, "298 K": 17.7, "600 K": 22.6, "1000 K": 24.0}, "isochoric_specific_heat_at_298_K_J_per_g_K": 0.946, "mean_on_site_force_constant_N_per_m": {"Mg": 188, "O": 249}, "rms_displacement_along_one_axis_at_298_K_Å": {"Mg": 0.068, "O": 0.07}, "rms_displacement_along_one_axis_at_0_K_Å": {"Mg": 0.048, "O": 0.053}}, "ground_state": {"method": "r²SCAN", "program": "dft", "energy_above_hull_meV_per_atom": 121, "magnetic_order": "none"}, "notes_on_the_results": {"notes": ["The optical frequencies at Γ are without the shift of the longitudinal modes, which takes none above the highest.", "The zone's boundary is listed only where a wave doubles the cell. The softest mode there has 53% of its kinetic energy on O and 47% on Mg, and moves the atoms mostly across the wavevector."]}, "run_times": {"this_property": ["r²SCAN single point, 5 runs (12 atoms, 128 k-points): 5 to 15 s each on 4 vCPUs (AMD EPYC), summing to 58 s.", "r²SCAN single point, 31 runs: from 8 s (24 atoms, 64 k-points) to 19 s (48 atoms, 32 k-points) on 16 vCPUs, summing to 6.8 min.", "r²SCAN DFPT permittivity and Born charges with their ground state (12 atoms, 5×5×5 k-mesh, further k-points of its own for the field's response): 9 s on 4 vCPUs (AMD EPYC).", "phonopy, phonon spectrum and thermal properties from given force constants (12 atoms): 3 s on 4 vCPUs (Intel Xeon).", "phonopy, phonon density of states from given force constants (12 atoms): 2 s on 4 vCPUs (AMD EPYC).", "phonopy, phonon dispersion from given force constants (12 atoms): 2 s on 4 vCPUs (AMD EPYC).", "Together these used 1.9 vCPU-hours."]}}